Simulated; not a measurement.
{"formula": "Ni", "space_group": "Fm-3m", "property": "the elastic constants, and the bulk, shear and Young's moduli", "method": {"name": "small strains, starting from the crystal as relaxed in optB88-vdW", "program": "VASP 6.6.1", "run_in": "optB88-vdW", "as_run": ["VASP strained the relaxed crystal, in optB88-vdW."], "in_general": "The cell is strained slightly along each independent direction, its atoms are relaxed, and the elastic constants are read from the stresses, in the ground state's own method and magnetic order. The moduli are Hill's means for a dense polycrystal at 0 K. They say how a perfect crystal gives at first, and nothing of when it yields or breaks. Our DFT code, VASP or ABINIT gives the forces and stresses, and our own scripts fit the constants to them. Outside our DFT code they also relax the atoms, and they correct VASP's stress for its cutoff."}, "notes": ["VASP strained the relaxed crystal, in optB88-vdW."], "structure": {"cell": {"a": 3.512}, "sites": [["Ni", "4a", 0, 0, 0]], "relaxed_in": "optB88-vdW", "starting_structure": "a measured one from the Crystallography Open Database"}, "values": {"bulk_modulus_in_GPa": 202, "shear_modulus_in_GPa": 92, "Young's_modulus_in_GPa": 240}, "notes_on_the_results": {"notes": ["Elastic constants in GPa (atoms relaxed under strains of about 2%): C₁₁ = 281, C₁₂ = 163, C₄₄ = 124.", "A polycrystal, by Hill's mean: bulk modulus 202 GPa, shear modulus 92.0 GPa, Young's modulus 240 GPa, Poisson's ratio 0.30."]}, "run_times": {"this_calculation": ["The learned potential PET-OMat, finite-difference Hessian to precondition DFT's relaxation, 3 runs (1 atom): 1 s each on 4 vCPUs (Intel Xeon), summing to 3 s.", "VASP, optB88-vdW relaxation in a fixed cell for the elastic constants, 3 runs (1 atom, 33×33×33 k-mesh, spin-polarised, 1 step): 44 s to 3.0 min each on 16 vCPUs (Intel Xeon), summing to 6.6 min.", "Together these used 1.8 vCPU-hours."]}}